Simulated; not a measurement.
{"formula": "ErMo2Al4", "space_group": "I4/mmm", "property": "relaxed structure and formation energy", "method": {"name": "r²SCAN", "program": "our DFT code", "known_error": "On compounds of trivalent lanthanides with 4f in the core in our tests, it missed measured volumes by 1.5% and five formation enthalpies by 0.1 eV per atom on average. Its competing phases and elements may have used one too. Put on one zero, their energies agreed within 0.13 meV per atom in nine of ten, but about one magnetic run in fifty ended in another state."}, "notes": ["A learned potential took the relaxation's first steps, and DFT finished it. No distortion of lower symmetry was looked for, except any that an order of spins or orbitals brings, so the crystal may be unstable against one.", "The hull is built from a list of measured and predicted phases of these elements, in the same method. Most of those were relaxed by a learned potential and then loosely by DFT, which in a few left the potential's cell as it was.", "The states at the Fermi level are averaged over about 0.1 eV.", "Our list of phases has no other structure of this formula, so none was compared.", "Er is calculated as trivalent, with its 4f electrons held in the core, so their moment and levels are left out. Its PAW file is pslibrary's, regenerated with an added f projector that was set by agreement with VASP.", "Holding 4f in the core leaves false steps in formation energy from one lanthanide to the next. The energy above the hull mostly cancels these steps. A frozen 4f shell overstates the lanthanides' contraction. In our r²SCAN tests against measured cells, insulators' volumes were typically 2% too large with Pr or Nd and 1 to 2% too small with Dy to Tm, against 0.5% too large with Y, La or Lu."], "structure": {"cell": {"a": 6.69, "c": 5.324}, "sites": [["Er", "2a", 0, 0, 0], ["Mo", "4d", 0, 0.5, 0.25], ["Al", "8h", 0.3059, 0.3059, 0]], "relaxed_in": "r²SCAN", "before_relaxation": {"source": "a calculated one from the Materials Project", "space_group": "I4/mmm", "cell": {"a": 6.688, "c": 5.325}, "sites": [["Er", "2a", 0, 0, 0], ["Mo", "4d", 0, 0.5, 0.25], ["Al", "8h", 0.3058, 0.3058, 0]]}}, "values": {"formation_energy_eV_per_atom": -0.427, "energy_above_hull_meV_per_atom": 3, "band_gap_eV": 0.0, "states_at_fermi_level_per_eV_per_atom": 0.44, "unenhanced_sommerfeld_coefficient_mJ_per_K2_per_mol_of_atoms": 1.03, "density_g_per_cm3": 6.51, "volume_Å3_per_atom": 17.02, "magnetic_order_without_4f_moments": "none", "dimensions_of_bonding": 3, "is_polar": false, "nearest_neighbours_Å": {"Al–Al": 2.6, "Mo–Mo": 2.66, "Er–Al": 2.89}, "neighbours": {"Er": "12 Al (4 at 2.89 and 8 at 3.23 Å)", "Mo": "2 Mo at 2.66 Å and 8 Al at 2.77 Å", "Al": "4 Al (2 at 2.60 and 2 at 2.86 Å), 4 Mo at 2.77 Å and 3 Er (1 at 2.89 and 2 at 3.23 Å)"}, "shortest_distances_of_other_pairs_Å": {"Er–Mo": 3.6}, "lowest_mixture_of_other_formulas": [{"formula": "ErAl2", "space_group": "Fd-3m", "share_of_atoms": 0.429, "formation_energy_eV_per_atom": -0.58, "structure_is_from": "the Materials Project"}, {"formula": "Mo3Al8", "space_group": "C2/m", "share_of_atoms": 0.299, "formation_energy_eV_per_atom": -0.372, "structure_is_from": "the Materials Project"}, {"formula": "Mo3Al", "space_group": "Pm-3n", "share_of_atoms": 0.272, "formation_energy_eV_per_atom": -0.257, "structure_is_from": "the Materials Project"}], "energy_above_that_mixture_meV_per_atom": 3}, "notes_on_the_results": {"notes": ["The formation energy is relative to hcp Er (taken without spin, though weak 5d moments would lower it by about 20 meV per atom), bcc Mo and fcc Al.", "The relaxed crystal is itself among the listed phases, one from the Materials Project, and the Materials Project or the COD lists a sample in its space group.", "No lower state came from starting with parallel or opposed spins. The first, coarse run had moments, which died in the relaxation."]}, "run_times": {"relaxation_and_ground_state": ["The learned potential PET-OMat, first guess at the structure, which DFT may not use (7 atoms): 9 s on 4 vCPUs (AMD EPYC).", "Our DFT code, r²SCAN single point, 10 runs: from 7 s (7 atoms, 256 k-points, light settings) to 20 s (14 atoms, 128 k-points, spin-polarised, light settings) on 4 vCPUs (AMD EPYC), summing to 2.1 min.", "Our DFT code, r²SCAN single point (14 atoms, 128 k-points, spin-polarised, light settings): 8 s on 16 vCPUs (AMD EPYC).", "Our DFT code, r²SCAN relaxation, 2 runs (7 atoms, 7×7×7 k-mesh, spin-polarised, 5 steps): 8 to 10 s each on 16 vCPUs (AMD EPYC).", "Our DFT code, r²SCAN single point with band energies (7 atoms, 360 k-points, bands at 216 k-points): 15 s on 4 vCPUs (AMD EPYC).", "Together these used 17 vCPU-minutes."]}}